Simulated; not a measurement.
{"formula": "Be3(AsO4)2·2H2O", "space_group": "C2/c", "property": "effective masses", "method": {"name": "r²SCAN without spin–orbit coupling or phonons, as the bare bands' conductivity masses, averaged over each edge's carriers at 300 K", "program": "The DFT code and BoltzTraP2 26.3.1", "known_error": "We have no test on bands as narrow as its holes', whose masses depend strongly on the functional, and whose real carriers often hop as small polarons, while in our tests the electrons' masses of 12 semiconductors were 8% off HSE06's."}, "notes": ["A carrier's mass is the harmonic mean over directions.", "The distance to the next band is the least at one k-point, among the states within 0.1 eV of the edge.", "The remaining notes are on the crystal's structure and ground state.", "The gap in r²SCAN is typically 20 to 30% too narrow, by our tests."], "values": {"electron_mass_mₑ": 0.56, "electron_masses_by_direction_mₑ": {"at 25° from [101]": 0.53, "along b": 0.57, "at 2° from [10−1]": 0.6}, "electron_density_of_states_mass_mₑ": 0.55, "effective_density_of_conduction_states_at_300_K_per_cm3": 1e+19, "conduction_bottom_at": "Γ", "distance_to_the_next_conduction_band_eV": 1.13, "hole_mass_mₑ": 3.9, "hole_masses_by_direction_mₑ": {"along b": 2.0, "at 6° from the normal to the ab plane": 4.5, "at 6° from a": 17}, "hole_density_of_states_mass_mₑ": 4.0, "effective_density_of_valence_states_at_300_K_per_cm3": 2e+20, "valence_top_at": "Γ", "distance_to_the_next_valence_band_eV": 0.02}, "structure": {"cell": {"a": 16.351, "b": 4.655, "c": 9.877, "beta": 93.78}, "sites": [["Be", "4e", 0, 0.1916, 0.25], ["Be", "8f", 0.2472, 0.0543, 0.1611], ["H", "8f", 0.0647, 0.3983, 0.6909], ["H", "8f", 0.0935, 0.3316, 0.1052], ["As", "8f", 0.1545, 0.0522, 0.4018], ["O", "8f", 0.0479, 0.418, 0.1519], ["O", "8f", 0.0609, 0.0224, 0.8337], ["O", "8f", 0.1645, 0.0751, 0.0606], ["O", "8f", 0.1764, 0.4024, 0.3995], ["O", "8f", 0.2244, 0.1108, 0.8021]], "relaxed_in": "r²SCAN", "starting_structure": "a measured one from the Crystallography Open Database"}, "ground_state": {"method": "r²SCAN", "program": "dft", "energy_above_hull_meV_per_atom": 0, "magnetic_order": "none"}, "run_times": {"this_property": ["r²SCAN single point with band energies, 5 runs (38 atoms, 30 k-points): from 12 s (bands at 43 k-points) to 30 s (bands at 320 k-points) on 16 vCPUs (AMD EPYC), summing to 1.9 min.", "BoltzTraP2, band interpolation and Boltzmann transport (38 atoms, 7 bands, 513 irreducible k-points): 6 s on 4 vCPUs (Intel Xeon).", "Together these used 30 vCPU-minutes."]}}